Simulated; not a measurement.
{"formula": "Zr4AlGeC2", "space_group": "P-6m2", "property": "orbital make-up of the electronic states", "method": {"name": "r²SCAN, with Löwdin's projections of the states", "program": "our DFT code", "known_error": "In our tests on 61 crystals, our DFT code and VASP agreed within 0.05 eV on a centre and 1 point on a share nine times in ten, but another choice of orbitals often changes a share by 10 to 60% of itself, and typically moves a centre by 0.1 eV, or by 0.3 for an early metal's d and 0.7 for a metal's p."}, "notes": ["Our DFT code projects the states on free atoms' orbitals, made orthogonal by Löwdin's method, and our own script averages over energy, so counts and shares are approximate.", "A shell's centre is the mean energy of the middle 80% of its filled states, over all its element's atoms, and its marks are the means around their 10% and 90% points. Its count includes its share of the bonds, so a formally empty shell has one too.", "Energies are from the Fermi level, and states are counted down to −17 eV. A shell may have gaps between its marks, so its centre is a mean and needn't be a level. Weight in a distant band can pull a mark far out, and the centre too.", "Densities of states are of both spins, and are converged to about 5%, except beside narrow peaks and in dips. Those at the Fermi level are averaged over about 0.1 eV, so beside a steep edge they take in its tail.", "The rest of the states lies in shells that aren't named, such as most elements' outer s, or in no orbital, as between the atoms. Most metals' empty p shells aren't projected on, so their neighbours' counts and shares take in part of that weight."], "values": {"filled_shells": {"Zr 4d": {"electrons_per_atom": 2.9, "centre_eV": -2.56, "lower_mark_eV": null, "upper_mark_eV": -0.6}, "Al 3p": {"electrons_per_atom": 2.2, "centre_eV": -1.93, "lower_mark_eV": -5.4, "upper_mark_eV": -0.7}, "Ge 4s": {"electrons_per_atom": 1.5, "centre_eV": -8.56, "lower_mark_eV": -10.0, "upper_mark_eV": -5.3}, "Ge 4p": {"electrons_per_atom": 2.8, "centre_eV": -2.65, "lower_mark_eV": -5.6, "upper_mark_eV": -1.2}, "C 2p": {"electrons_per_atom": 3.3, "centre_eV": -3.22, "lower_mark_eV": -4.5, "upper_mark_eV": -2.2}}, "states_at_the_fermi_level_per_eV_per_atom": 0.36, "mean_states_per_eV_per_atom_in_ranges_from_the_fermi_level": {"−1.5 to 0 eV": 0.52, "−0.3 to 0 eV": 0.33, "0 to 0.3 eV": 0.39, "0 to 1.5 eV": 0.4}, "shares_at_the_fermi_level_percent": {"Zr 4d": 76, "Ge 4p": 9, "Al 3p": 6, "C 2p": 3, "Ge 4s": 1, "the rest": 6}, "states_at_the_fermi_level_per_eV_per_atom_of_its_element": {"Zr 4d": 0.54, "Al 3p": 0.18, "Ge 4s": 0.016, "Ge 4p": 0.26, "C 2p": 0.044}}, "structure": {"cell": {"a": 3.331, "c": 14.131}, "sites": [["Zr", "2g", 0, 0, 0.3459], ["Zr", "2h", "1/3", "2/3", 0.1666], ["Al", "1a", 0, 0, 0], ["Ge", "1d", "1/3", "2/3", 0.5], ["C", "2i", "2/3", "1/3", 0.2565]], "relaxed_in": "r²SCAN", "starting_structure": "a calculated one from the Open Quantum Materials Database"}, "ground_state": {"method": "r²SCAN", "program": "our DFT code", "energy_above_hull_meV_per_atom": 84, "magnetic_order": "none"}, "notes_on_the_results": {"notes": ["Part of Zr 4d lies far down, among the s bands, which pull its lower mark down to −7.3 eV, so that isn't given as a value.", "Within 1.5 eV of the Fermi level the density of states, per eV and atom and averaged over about 0.1 eV, is highest (0.81) at −1.25 eV. It stays above half of that from −1.63 to −0.58 eV, which reaches beyond those 1.5 eV. Within 1.5 eV of the Fermi level it is lowest (0.27) at +0.40 eV."]}, "run_times": {"this_property": ["Our DFT code, r²SCAN single point with density of states (8 atoms, 432 k-points, 2,645-point k-mesh for the density of states): 48 s on 4 vCPUs (AMD EPYC)."]}}